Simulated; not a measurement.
{"formula": "Ge3TeSe2", "space_group": "P3m1", "property": "point defect", "of": {"defect": "Te vacancy"}, "method": {"name": "HSE06 supercell at one k-point, with the atoms held where r²SCAN+rVV10 left them after a search in PBEsol, and corrected for its size", "program": "VASP 6.6.1, with our DFT code for the band gap and the permittivities, our DFT code for the step to the valence-band top, and pydefect 0.10.1 for the correction", "known_error": "Seven anion vacancies' levels were 0.5 eV from measured ones on average. Any check of this hybrid's levels against measurement, here or in the notes, used r²SCAN's step from the supercell's highest filled level to the valence-band top. None was repeated with the hybrid's own step, which is used here. That step is calculated in our DFT code, and is taken to be the same in VASP."}, "notes": ["Charges from +2 to −4 were calculated, in a supercell of 54 atoms whose images lie 12.0 Å apart. There, at one mean-value k-point, away from Γ, VASP relaxed 25 defect structures with PBEsol, and then, with r²SCAN+rVV10, the best at each charge that the defect held. A relaxation stops, often at its first step in the second functional, once it is predicted to gain under 4 meV more in the first or 8 meV in the second, and that gain is counted. One that runs out of steps may have up to 50 meV left. The size correction (after Kumagai and Oba) uses a static permittivity of 35 to 99 by axis.", "The remaining notes are on the crystal's structure and ground state.", "Without spin–orbit coupling, a narrow gap in r²SCAN+rVV10 of a compound of Sb, Te, Hg or Tl can be too wide as well as too narrow.", "With spin–orbit coupling a gap in r²SCAN+rVV10 is usually too narrow, so it needn't be nearer the real one than the gap without."], "caution": "Some of these results are doubtful; see the notes after them.", "structure": {"cell": {"a": 4.007, "c": 10.456}, "sites": [["Ge", "1a", 0, 0, 0], ["Ge", "1b", "1/3", "2/3", 0.323], ["Ge", "1c", "2/3", "1/3", 0.6801], ["Te", "1a", 0, 0, 0.4702], ["Se", "1b", "1/3", "2/3", 0.8038], ["Se", "1c", "2/3", "1/3", 0.1246]], "relaxed_in": "r²SCAN+rVV10", "starting_structure": "a calculated one from the Open Quantum Materials Database"}, "values": {"host_band_gap_eV": 0.69, "stable_charges": [2, -2], "further_charges_may_be_stable": true, "transition_levels": [{"charges": "+2/-2", "above_valence_band_eV": 0.01, "below_conduction_band_eV": 0.69}]}, "ground_state": {"method": "r²SCAN+rVV10", "program": "our DFT code", "energy_above_hull_meV_per_atom": 55, "magnetic_order": "none"}, "notes_on_the_results": {"notes": ["VASP then ran HSE06 on six of the defect's structures and on the perfect cell, with the atoms held. Those are the states that were stable in r²SCAN or might become so, and the hybrid hasn't tested any other charge. The valence-band top is the perfect cell's highest level, moved by HSE06's own step from its k-point to the true top, and the gap of 0.7 eV is HSE06's by our DFT code. These values leave out spin–orbit coupling, which narrows the ground state's gap by 0.12 eV. The step from the perfect cell's highest filled level to the valence-band top is 0.16 eV, by two HSE06 runs in our DFT code on r²SCAN+rVV10's structures: the perfect supercell at its one k-point, and the crystal's own cell on a k-mesh. Having only one k-point shifts that level, usually downwards through the exact exchange, and counting the step from it cancels that error.", "The study in r²SCAN has these doubts. A charge more negative than −2 would be unusual for this defect, and isn't counted. Whether a charge more negative than −2 is stable isn't known, since that turns on an energy that this method can't give. The hybrid ran only on its structures, so a level beside a charge of −4 isn't settled here either.", "As the Fermi level rises through the gap, the defect's charge seems to go from +2 to −2, then −4. (+2/−2) lies 0.01 eV above the valence-band top and 0.69 eV below the conduction-band bottom. It takes more than one electron at once (negative U), and there the charge +1 lies at most 0.03 eV higher (as −2 with free holes), 0 lies 0.01 eV higher by a hydrogen-like estimate and −1 lies 0.00 eV higher by a hydrogen-like estimate. (−2/−4) isn't settled, and came out 0.61 eV above the valence-band top and 0.09 eV below the conduction-band bottom. It takes more than one electron at once, but there the charge −3 lies 0.04 eV higher, so near that a negative U isn't shown.", "Counting from the valence-band top, the study from r²SCAN+rVV10's energies, in the same gap, has (0/−1) shallow, under 0.01 eV from the valence-band top by a hydrogen-like model; (−1/−2) shallow, under 0.01 eV from the valence-band top by a hydrogen-like model; (−2/−4) at 0.52 eV. Not all of that study's levels are settled.", "At a charge of +2, its 6 nearest Ge (at first 2.78 to 3.19 Å away) move by up to 0.3 Å outwards. At a charge of −2, one Ge atom nearby moves 3.4 Å, into the empty site, and then has 5 Ge at 2.56 to 2.79 Å. At a charge of −4, one Ge atom nearby moves 2.9 Å, into the empty site, and then has 5 Ge at 2.51 to 2.84 Å.", "In HSE06 some of the charge is in a band at a charge of −1, so that state is left out.", "That near the valence-band top, and at so high a charge, (+2/−2) may not lie in the gap at all, given the error of the correction for the cell's size. That near the conduction-band bottom, and at so high a charge, (−2/−4) may not lie in the gap at all, given the error of the correction for the cell's size. At a charge of −4 the defect has more electrons than its kind usually holds. The extra electrons may be trapped on the host's atoms beside it, and no run shows whether they would be lower if trapped far away.", "These further numbers aren't settled. A state at a charge of −1 isn't counted, since some of the charge is in a band. If it is counted, then by HSE06's own states, at +2, 0, −1, −2, −3 and −4, (−1/−2) lies 0.11 eV above the valence-band top. The energy of so spread a hole depends on the cell. At its one k-point, the perfect crystal's highest filled level lies 0.16 eV below the valence-band top, and the hole gains up to 0.10 eV by exchange with itself.", "At a charge of −2 and −4 it has in effect become Ge on Te's site beside a vacancy of Ge. No barrier to that change was calculated, so a plain vacancy may persist, with other levels. Only the nearest neighbours are listed, so longer bonds may be left out.", "A charge of 0 or −1 came out stable in r²SCAN, and here its energy is only an estimate, so the level that skips it may be false."]}, "run_times": {"this_property": ["Our DFT code, r²SCAN single point, 2 runs (6 atoms): 5 s (72 k-points) and 8 s (243 k-points) on 4 vCPUs.", "Our DFT code, r²SCAN single point with band energies (6 atoms, 192 k-points, bands at 124 k-points): 11 s on 16 vCPUs (Intel Xeon).", "Our DFT code, r²SCAN single point with band energies, 2 runs (6 atoms, 192 k-points): 6 s (bands at 15 k-points) and 14 s (bands at 39 k-points) on 4 vCPUs.", "Our DFT code, HSE06 single point with band energies, 2 runs (6 atoms, 144 k-points): 58 s (bands at 1 k-point) and 1.9 min (bands at 5 k-points) on 16 vCPUs.", "Our DFT code, r²SCAN single point with band energies (6 atoms, 144 k-points, bands at 4 k-points): 9 s on 4 vCPUs (Intel Xeon Platinum 8488C).", "Our DFT code, r²SCAN DFPT Γ-point phonons, permittivity and Born charges with their ground state (6 atoms, 243 k-points, 1,125-point k-mesh for the density and further k-points of its own for the field's response): 12 min on 4 vCPUs (Intel Xeon Platinum 8488C).", "pydefect, finite-size charge corrections, 32 runs: 1 to 4 s each on 4 vCPUs, summing to 77 s.", "Our DFT code, HSE06 single point of the perfect supercell for the step to the valence-band top (54 atoms, 1 k-point): 59 s on 16 vCPUs (Intel Xeon).", "Our DFT code, HSE06 single point with band edges for the step to the valence-band top (6 atoms, 147 k-points): 78 s on 16 vCPUs (Intel Xeon).", "Its runs, timed or not, include those on the perfect crystal, and the semilocal search for the defect's structures."]}}